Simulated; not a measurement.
{"formula": "Ra2CuPoO6", "space_group": "I4/mmm", "property": "magnetic ground state among collinear orders", "method": {"name": "r²SCAN", "program": "dft", "known_error": "On insulators without a U in our tests, it told rightly whether a magnet has a net moment or is an antiferromagnet in 124 of 135, missed measured ordered moments by 0.4 μB on average, and gave an order to 9 of 22 that really have none."}, "notes": ["The moments are spins alone, and a site's is that within a sphere whose radius is about 0.4 of its atom's shortest bond.", "The values with spin–orbit coupling rest on a further run, with no atom moved and the spins started along c. All the others leave it out.", "Nearly all the compounds of Po and Ra from which the hull is built are copies of like elements' compounds, so a missing competing phase is likelier than usual.", "Without spin–orbit coupling, the gap in r²SCAN of a compound of Pb, Bi or Po can be far wider than the real one, as it is in PbTe and Bi₂Te₃."], "caution": "Some of these results are doubtful; see the notes after them.", "values": {"magnetic_order": "antiferromagnetic", "kind_of_order_is_decided_in_this_method": true, "net_moment_μB_per_formula_unit": 0.0, "site_moments_μB": {"Cu": [0.54, -0.54]}, "with_spin_orbit": {"sizes_of_spin_moments_μB": {"Cu": 0.53}}, "without_it_on_the_same_k_points": {"sizes_of_spin_moments_μB": {"Cu": 0.54}}, "list_of_orders": [{"order": "the ground state's order (spins opposed in all of the Cu–Cu pairs at 5.81 Å and half at 6.03 Å)", "energy_meV_per_magnetic_atom": -6.9}, {"order": "spins opposed in half of the Cu–Cu pairs at 5.81 Å and 1/4 at 6.03 Å", "energy_meV_per_magnetic_atom": -2.0}, {"order": "parallel spins", "energy_meV_per_magnetic_atom": 0}, {"order": "spins opposed in half of the Cu–Cu pairs at 5.81 Å and half at 6.03 Å", "energy_meV_per_magnetic_atom": 10.7}]}, "structure": {"cell": {"a": 5.773, "c": 9.005}, "sites": [["Ra", "4d", 0, 0.5, 0.25], ["Cu", "2a", 0, 0, 0], ["Po", "2b", 0, 0, 0.5], ["O", "4e", 0, 0, 0.2739], ["O", "8h", 0.2427, 0.2427, 0]], "relaxed_in": "r²SCAN", "starting_structure": "a guess, made by putting other elements into another crystal's structure, with its cell estimated from like compounds, by learned potentials and a fit to DFT's volumes"}, "ground_state": {"method": "r²SCAN", "program": "dft", "energy_above_hull_meV_per_atom": 11}, "notes_on_the_results": {"notes": ["By their coarse meshes of k-points, the list's energies can be several meV off.", "The crystal's relaxation began in space group I4/m with 10 atoms in the primitive cell, and ended within 0.03 Å of the higher symmetry of space group I4/mmm.", "The crystal lies 11 meV per atom above another structure of this formula, one built by analogy with a form of Ba₂CuTeO₆, in space group C2/m.", "Spins are opposed in all of the Cu–Cu pairs at 5.77 Å and in half at 6.08 Å. The spins form alternating (110) layers, 4.1 Å apart.", "This is the lowest state found from seven collinear starts. The list's distances and energies, per Cu, are from rougher runs with fewer k-points, on the structure relaxed from parallel spins. With the two compared states relaxed and with the full k-points, this state lies 19.1 meV per Cu below parallel spins. The list leaves out further states, from +23 up.", "This order ends lower than in the list, after a relaxation that strains the crystal by up to 2.1% and shifts atoms by up to 0.06 Å."]}}